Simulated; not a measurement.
{"formula": "VSe2", "space_group": "P-3m1", "property": "optical response and colour of a metal", "method": {"name": "r²SCAN+rVV10", "program": "dft", "known_error": "In our tests on 21 metals, its reflectance near 633 nm missed the measured one by 4 percentage points in the median, but by 19 to 28 in copper, TiN and AuAl₂, and in an earlier test by 38 in VN."}, "notes": ["The spectrum is that of independent particles, without local fields or spin–orbit coupling. The free electrons' damping isn't calculated, but taken as 0.1 eV. The transitions between bands are smeared by 0.1 eV, and their lifetimes, which would smooth peaks and dips, are left out.", "A reflectance is a flat surface's at normal incidence, and the colour is that of its mirror reflection in daylight. They and ε are means over polarisations. The film is free-standing and has that mean ε, and the sunlight is AM1.5G. The sphere is far smaller than the wavelength, and a value for a range is a mean over photon energy. The dip is the lowest clear local minimum from 390 to 750 nm, and its place is only rough.", "These are the figures of the magnetic order that is given, and can change much with that order. The plasma energy and colour can be far off if the moments are false. Local fields would change ε most for light polarised perpendicular to its layers.", "The lowest plasmon is taken as the first energy at which ε₁ rises through zero with an ε₂ under 2, or under 5 if that zero is sharp. The strongest peak of energy loss can lie far higher.", "The remaining notes are on the crystal's structure and ground state.", "Without a U, r²SCAN+rVV10 can turn an insulating sulfide or selenide with moments into a metal, as r²SCAN did GaV₄S₈ in our tests, though most such metals had no gap in HSE06 either.", "r²SCAN+rVV10 can give a metal moments that are too large, or that the real one lacks, and can choose the wrong order."], "caution": "The crystal's structure or ground state is in some doubt; see the notes after the results.", "values": {"unscreened_plasma_energy_of_free_electrons_eV": 1.6, "least_unscreened_plasma_energy_over_polarisations_eV": 0.43, "polarisation_of_plasmon_and_onset": "across c", "lowest_plasmon_eV": 6.99, "interband_onset_eV": null, "reflectance_percent": {"450 nm": 32, "550 nm": 44, "633 nm": 47, "650 nm": 47}, "permittivity_at_633_nm": {"ε1": 4.0, "ε2": 16}, "dip_in_reflectance": {"wavelength_nm": 440, "reflectance_percent": 31}, "interband_ε2": {"0.5 eV": 17, "0.75 eV": 14, "1 eV": 15, "1.25 eV": 23, "1.5 eV": 15, "2 eV": 15, "3 eV": 7.5, "5 eV": 7.8}, "colour_CIELAB": {"L*": 72, "a*": 0, "b*": 14, "C*": 14}, "sunlight_absorbed_by_an_opaque_piece_percent": 57, "daylight_through_a_10_nm_film_percent": 38, "width_of_hyperbolic_range_eV": 0.0, "absorption_of_a_small_sphere_in_water_um2_per_um3": {"400 to 700 nm": 15, "700 to 1350 nm": 4.1}, "mean_interband_ε2_from_800_to_2500_nm": 16}, "structure": {"cell": {"a": 3.407, "c": 6.127}, "sites": [["V", "1a", 0, 0, 0], ["Se", "2d", "1/3", "2/3", 0.2498]], "relaxed_in": "r²SCAN+rVV10", "starting_structure": "a calculated one from the Materials Project"}, "ground_state": {"method": "r²SCAN+rVV10", "program": "dft", "energy_above_hull_meV_per_atom": 11, "magnetic_order": "ferromagnetic", "kind_of_order_is_decided_in_this_method": false}, "notes_on_the_results": {"notes": ["The free electrons' plasma energy is 1.60 eV (1.9 across c and 0.4 along c). The plasmon is given for light polarised across c, where the crystal conducts best. That polarisation's ε₁ first rises through zero at 0.52 eV, but with an ε₂ of 23 that is too damped to count as a plasmon. The lowest zero that is sharp, or has little loss, is the plasmon at 6.99 eV. By axis, the lowest plasmons are: 6.99 eV (a zero at 0.52 eV is too damped) across c and none under 8 eV (a zero at 5.73 eV is too damped) along c.", "Up to 8 eV, the mean ε₂ of the transitions between bands has local peaks of 23 at 1.2 eV and 12 at 3.6 eV. For light polarised across c, the ε₂ of the transitions between bands is already over 1 at 0.3 eV, the lowest energy that is looked at, so no onset is given. A clear window, in which it stays under 1 just above the plasmon, is looked for only where the plasmon lies under 5 eV.", "At 633 nm, by axis, ε is 0.20 + 20i across c and 12 + 7.0i along c. Depending on the polarisation, it reflects 53% across c and 35% along c, a contrast of 19 points by the unrounded values.", "Between 0.5 and 5 eV, a small sphere of it in water absorbs with its most prominent peak at 2.56 eV, where its cross-section for each volume is 21 μm² per μm³ and ε is 0.43 + 8.2i for the polarisation that absorbs most. By 5 eV that cross-section has risen further, to 66. The sphere's plasmon needs ε₁ near −3.5 and a small ε₂.", "From 5.73 eV to 6.39 eV, ε₁ is negative for one polarisation and positive for another, and that is the widest of several such stretches. But to count as hyperbolic it has to be larger in size than ε₂ in both, and no such range is 0.05 eV wide. Within that stretch it comes nearest at 6.16 eV, where ε is −2.0 + 3.1i across c and 0.50 + 5.0i along c.", "The remaining notes are on the crystal's structure and ground state.", "Another structure of this formula, one built by analogy with a form of TaSe₂, in space group R3m, lies 5 meV per atom below the crystal.", "The magnetic order is undecided, since the lowest states are too close to rank with confidence."]}, "run_times": {"this_property": ["r²SCAN+rVV10 single point with independent-particle optics (3 atoms, 4,608 k-points, 24 empty bands, spin-polarised): 9.9 min on 16 vCPUs (Intel Xeon)."]}}